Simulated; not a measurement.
{"formula": "Sr2GaSiP", "space_group": "P2_1/m", "property": "point defect", "of": {"defect": "Ga on Sr's site", "site": ["Sr", "2e", 0.1842, 0.25, 0.4029]}, "method": {"name": "HSE06 supercell at one k-point, with the atoms held where r²SCAN+rVV10 left them after a search in PBEsol, and corrected for its size", "program": "VASP 6.6.1, with our DFT code for the band gap and the permittivities, and pydefect 0.10.1 for the correction"}, "notes": ["Charges from +1 to −1 were calculated, in a supercell of 50 atoms whose images lie 10.9 Å apart. There, at one mean-value k-point, away from Γ, VASP relaxed twelve defect structures with PBEsol, and then, with r²SCAN+rVV10, the best at each charge that the defect held. A relaxation stops, often at its first step in the second functional, once it is predicted to gain under 4 meV more in the first or 8 meV in the second, and that gain is counted. One that runs out of steps may have up to 50 meV left. The size correction (after Kumagai and Oba) uses a static permittivity of 17 to 26 by axis. Of two sites it is on the one that is lowest at a charge of +1, by 0.35 eV in PBEsol. Its other charges were started only there, and on another site its levels may differ.", "Only the nearest neighbours are listed, so longer bonds may be left out.", "A shallow level's depth isn't the hybrid's own, since the model takes its mass and permittivity from the study in r²SCAN."], "caution": "The crystal's structure or ground state is in some doubt; see the notes after the results.", "values": {"host_band_gap_eV": 0.44, "stable_charges": [1, 0], "transition_levels": [{"charges": "+1/0", "above_valence_band_eV": 0.43, "below_conduction_band_eV": 0.01, "kind": "shallow donor"}]}, "structure": {"cell": {"a": 7.446, "b": 4.199, "c": 9.317, "beta": 107.5}, "sites": [["Sr", "2e", 0.1842, 0.25, 0.4029], ["Sr", "2e", 0.231, 0.25, 0.964], ["Ga", "2e", 0.5024, 0.25, 0.7344], ["Si", "2e", 0.68, 0.25, 0.3004], ["P", "2e", 0.823, 0.25, 0.8232]], "relaxed_in": "r²SCAN+rVV10", "starting_structure": "a calculated one from the Alexandria database"}, "ground_state": {"method": "r²SCAN+rVV10", "program": "our DFT code", "energy_above_hull_meV_per_atom": 102, "magnetic_order": "none"}, "notes_on_the_results": {"notes": ["VASP then ran HSE06 on four of the defect's structures and on the perfect cell, with the atoms held. Those are the states that were stable in r²SCAN or might become so, and the hybrid hasn't tested any other charge. The valence-band top is the perfect cell's highest level, moved by r²SCAN's step from its k-point to the true top, and the gap of 0.4 eV is HSE06's by our DFT code.", "As the Fermi level rises through the gap, the defect's charge goes from +1 to 0. (+1/0) is shallow: no deeper state of its electron was found, and a hydrogen-like model with a calculated band mass of 0.42 free-electron masses binds it by roughly 0.013 eV. No negative state was found to be stable in the gap (though the crossing (+1/−1) lies only 0.04 eV inside the conduction band).", "Counting from the valence-band top, the study from r²SCAN+rVV10's energies, in the same gap, has (+1/0) shallow, about 0.013 eV from the conduction-band bottom by a hydrogen-like model.", "At a charge of +1, it has 2 P at 2.35 Å and 1 Si at 2.53 Å, where Sr had 2 P at 2.96 Å, 1 Ga at 3.28 Å and 3 Si at 3.38 to 3.59 Å (of which 1 Ga is now 4.64 Å away and 2 Si are now 4.63 to 4.72 Å away), and lies 1.5 Å off the site.", "The remaining notes are on the crystal's structure and ground state.", "In r²SCAN+rVV10, a gap as narrow as this crystal's is often half the real one, or less."], "on_the_method": {"known_error": "This sort of defect wasn't checked systematically, but donors' levels deeper than 0.1 eV were 0.3 eV from measured ones on average, and anion vacancies' 0.5 eV."}}, "run_times": {"this_property": ["Our DFT code, r²SCAN single point, 2 runs (10 atoms): 6 s (36 k-points) and 14 s (144 k-points) on 4 vCPUs (AMD EPYC).", "Our DFT code, r²SCAN single point with band energies (10 atoms, 90 k-points, bands at 157 k-points): 9 s on 16 vCPUs (AMD EPYC).", "Our DFT code, r²SCAN single point with band energies, 2 runs (10 atoms): 15 s (90 k-points, bands at 35 k-points) and 36 s (72 k-points, bands at 4 k-points) on 4 vCPUs.", "Our DFT code, HSE06 single point with band energies, 4 runs (10 atoms, 70 k-points): from 1.9 min (bands at 4 k-points) to 9.0 min (bands at 8 k-points) on 16 vCPUs, summing to 18 min.", "Our DFT code, r²SCAN DFPT Γ-point phonons, permittivity and Born charges with their ground state (10 atoms, 144 k-points, further k-points of its own for the field's response): 3.4 min on 16 vCPUs (AMD EPYC).", "pydefect, finite-size charge corrections, 13 runs: 2 to 3 s each on 4 vCPUs (AMD EPYC), summing to 28 s.", "Its runs, timed or not, include those on the perfect crystal, and the semilocal search for the defect's structures."]}}